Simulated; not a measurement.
{"formula": "Ba2HfS4", "space_group": "I4/mmm", "property": "Seebeck coefficient against doping and temperature", "of": {"carriers": "holes"}, "method": {"name": "Boltzmann equation at a constant relaxation time, on r²SCAN's bands with spin–orbit coupling and without rVV10", "program": "The DFT code and BoltzTraP2 26.3.1"}, "notes": ["BoltzTraP2 interpolated the bands from 213 k-points that symmetry leaves distinct, and misses further points near the edges by about 2 meV.", "Each mass is that of one parabolic band with as many holes and the same conductivity or Seebeck coefficient. Those are of the holes alone, and count the undoped crystal's own among them.", "The values without an axis are for grains of all orientations side by side.", "While one sign of carrier conducts, the coefficient depends on how the relaxation time changes with energy, and not on its length. The second set of values has scattering in proportion to the density of states, which in doped crystals missed measurements by more, nearly always falling short, and sometimes had the wrong sign.", "Doping only moves the Fermi level in the static crystal's bands, which is crude at 10²¹ per cm³. Phonon drag and polarons are left out, and whether the crystal can be so doped or so heated isn't calculated.", "The remaining notes are on the crystal's structure and ground state.", "The gap in r²SCAN+rVV10 is typically 20 to 30% too narrow, by our tests."], "caution": "Some of these results are doubtful; see the notes after them.", "structure": {"cell": {"a": 4.924, "c": 15.735}, "sites": [["Ba", "4e", 0, 0, 0.3579], ["Hf", "2a", 0, 0, 0], ["S", "4c", 0, 0.5, 0], ["S", "4e", 0, 0, 0.1626]], "relaxed_in": "r²SCAN+rVV10", "starting_structure": "a calculated one from the Materials Project"}, "values": {"net_doping_per_cm3": [1e+18, 1e+19, 1e+20, 1e+21], "seebeck_coefficient_microvolt_per_K": {"300 K": [607, 410, 225, 103], "600 K": [733, 535, 340, 166], "900 K": [565, 592, 397, 208]}, "seebeck_coefficient_with_scattering_by_density_of_states_microvolt_per_K": {"300 K": [530, 333, 146, 14], "600 K": [637, 439, 245, 77], "900 K": [-366, 477, 316, 138]}, "seebeck_coefficient_by_axis_microvolt_per_K": {"a": {"300 K": [606, 409, 224, 116], "600 K": [750, 552, 358, 189], "900 K": [381, 611, 420, 232]}, "c": {"300 K": [607, 410, 226, 94], "600 K": [721, 523, 328, 148], "900 K": [772, 576, 378, 187]}}, "conductivity_over_relaxation_time_1e18_per_ohm_m_s": {"300 K": [0.027, 0.27, 2.6, 21], "600 K": [0.019, 0.19, 1.9, 16], "900 K": [0.017, 0.14, 1.4, 12]}, "conductivity_over_relaxation_time_by_axis_1e18_per_ohm_m_s": {"a": {"300 K": [0.016, 0.16, 1.5, 12], "600 K": [0.012, 0.12, 1.2, 10], "900 K": [0.013, 0.097, 0.96, 8.9]}, "c": {"300 K": [0.049, 0.49, 4.7, 39], "600 K": [0.034, 0.34, 3.3, 27], "900 K": [0.024, 0.23, 2.3, 20]}}, "undoped_seebeck_coefficient_microvolt_per_K": {"600 K": -651, "900 K": -477}, "undoped_seebeck_coefficient_with_scattering_by_density_of_states_microvolt_per_K": {"600 K": -988, "900 K": -674}, "undoped_seebeck_coefficient_by_axis_microvolt_per_K": {"a": {"600 K": -864, "900 K": -590}, "c": {"600 K": 1246, "900 K": 928}}, "undoped_conductivity_over_relaxation_time_1e18_per_ohm_m_s": {"600 K": 0.00023, "900 K": 0.017}, "undoped_conductivity_over_relaxation_time_by_axis_1e18_per_ohm_m_s": {"a": {"600 K": 0.00031, "900 K": 0.023}, "c": {"600 K": 6.8e-05, "900 K": 0.0038}}, "undoped_carriers_of_each_sign_per_cm3": {"600 K": 2000000000000000.0, "900 K": 1.6e+17}, "fermi_level_below_the_valence_band_top_eV": {"300 K": [-0.12, -0.06, 0.01, 0.12], "600 K": [-0.31, -0.19, -0.07, 0.07], "900 K": [-0.53, -0.35, -0.17, 0.02]}, "conductivity_mass_in_electron_masses": {"300 K": [1.1, 1.1, 1.1, 1.3], "600 K": [1.5, 1.5, 1.5, 1.8], "900 K": [2.0, 2.0, 2.0, 2.3]}, "seebeck_mass_in_electron_masses": {"300 K": [2.4, 2.4, 2.6, 3.7], "600 K": [3.2, 3.2, 3.3, 3.5], "900 K": [3.4, 3.4, 3.4, 3.4]}, "highest_power_factor_over_relaxation_time_1e10_W_per_m_K2_s": {"300 K": 22, "600 K": 44, "900 K": 54}, "doping_at_that_power_factor_per_cm3": {"300 K": 1e+21, "600 K": 1e+21, "900 K": 1e+21}, "seebeck_coefficient_at_that_power_factor_microvolt_per_K": {"300 K": 103, "600 K": 166, "900 K": 208}, "gap_of_these_bands_eV": 1.15}, "ground_state": {"method": "r²SCAN+rVV10", "program": "dft", "energy_above_hull_meV_per_atom": 1, "magnetic_order": "none"}, "notes_on_the_results": {"notes": ["The undoped crystal's own electrons and holes change the coefficient by 10 μV/K or more up to 10¹⁸ per cm³ at 900 K, and the second set's often at heavier doping and lower temperature too. Those values hang on the gap, and on giving electrons and holes the same relaxation time. r²SCAN usually makes a gap too narrow. HSE06 gives these bands a gap of 1.62 eV.", "The bands have a gap of 1.15 eV, against a gap of 1.15 eV without spin–orbit coupling.", "Within 0.3 eV of their top, the valence bands have maxima at the zone-boundary point k = (0.5, 0.5, 0) (2 valleys), at Γ (one valley, 0.07 eV lower), at Γ (one valley, 0.10 eV lower), at the zone-boundary point k = (0.5, 0.5, 0) (2 valleys, 0.16 eV lower) and further off at other points. Here k is in the reciprocal axes of the conventional cell. Valleys with a barrier of under 15 meV between them count as one.", "The undoped values hang on the gap, and the coefficient above all on the assumption that electrons and holes have the same relaxation time. At 600 K they hold only for a perfect crystal, since a real one's defects can outnumber so few carriers. At 600 K the coefficient can be tens of μV/K off, since the sums count no state over 18 kT from the Fermi level. At 300 K the gap is too wide for the sums to give them.", "The highest power factor is sought among the dopings of 10¹⁷ to 10²¹ per cm³ that give the coefficient the carriers' own sign, and leave the Fermi level within 0.5 eV of the gap. At 300, 600 and 900 K it is still rising at one of those limits."], "on_the_method": {"known_error": "In our only tests with gaps over 1 eV in r²SCAN, on three oxides and TiCoSb, whose gaps reach 2.2 eV, it fell short of all 14 measured coefficients, typically by a third."}}, "run_times": {"this_property": ["r²SCAN single point, 2 runs (7 atoms): 8 s (243 k-points) and 9 s (75 k-points) on 4 vCPUs (AMD EPYC).", "r²SCAN single point with band energies, 4 runs (7 atoms, 75 k-points): from 7 s (bands at 11 k-points) to 13 s (bands at 39 k-points) on 4 vCPUs (AMD EPYC), summing to 35 s.", "r²SCAN+SOC single point with band energies, 3 runs (7 atoms, 75 k-points): from 12 s (bands at 30 k-points) to 17 s (bands at 130 k-points) on 16 vCPUs (AMD EPYC), summing to 43 s.", "BoltzTraP2, band interpolation and Boltzmann transport (7 atoms, 9 bands, 213 irreducible k-points): 4 s on 4 vCPUs (Intel Xeon).", "BoltzTraP2, band interpolation and search for valleys (7 atoms, 9 bands, 213 irreducible k-points): 2 s on 4 vCPUs (Intel Xeon).", "Together these used 15 vCPU-minutes."]}}